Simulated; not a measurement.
{"formula": "LiHf2N3", "space_group": "Cmcm", "property": "relaxed structure and formation energy", "method": {"name": "r²SCAN", "program": "dft", "known_error": "On compounds other than oxides and halides in our tests, it missed measured formation enthalpies by 0.06 eV per atom and volumes by 1.6% on average. Its competing phases and elements may have used any of our builds. Put on one zero, their energies agreed within 0.13 meV per atom in nine of ten, but about one magnetic run in fifty ended in another state."}, "notes": ["A learned potential took the relaxation's first steps, and DFT finished it. No distortion of lower symmetry was looked for, except any that an order of spins or orbitals brings, so the crystal may be unstable against one.", "The values with spin–orbit coupling rest on a further run, with no atom moved. All the others leave it out.", "The hull is built from a list of measured and predicted phases of these elements, in the same method. Most of those were relaxed by a learned potential and then loosely by DFT, which in a few left the potential's cell as it was.", "In our tests the cohesive energies of 22 transition metals missed by 0.4 eV per atom on average, and a compound carries its elements' errors in proportion.", "A label such as N1 counts that element's sites, in the structure's order.", "The formation energy is relative to bcc Li, hcp Hf and N₂ molecules.", "The relaxed crystal is itself among the listed phases, one from the Materials Project."], "values": {"formation_energy_eV_per_atom": -1.664, "energy_above_hull_meV_per_atom": 116, "cohesive_energy_eV_per_atom": 6.44, "band_gap_eV": 0.94, "gap_is_direct": true, "least_direct_gap_eV": 0.94, "density_g_per_cm3": 8.36, "volume_Å3_per_atom": 13.44, "magnetic_order": "none", "formation_energy_with_spin_orbit_eV_per_atom": -1.662, "band_gap_with_spin_orbit_eV": 0.93, "least_direct_gap_with_spin_orbit_eV": 0.93, "dimensions_of_bonding": 3, "is_polar": false, "nearest_neighbours_Å": {"Hf–N": 2.0, "Li–N": 2.12}, "neighbours": {"Li": "5 N (1 at 2.12, 2 at 2.21 and 2 at 2.52 Å) [LiN₅ trigonal bipyramid]", "Hf": "5 N at 2.00 to 2.20 Å, 3 Li (2 at 3.09 and 1 at 3.50 Å) and 5 Hf (2 at 3.13, 2 at 3.18 and 1 at 3.59 Å) [HfN₅ trigonal bipyramid]", "N1": "2 Hf at 2.00 Å and 3 Li (1 at 2.12 and 2 at 2.21 Å)", "N2": "4 Hf (1 at 2.12, 1 at 2.15 and 2 at 2.20 Å) and 1 Li at 2.52 Å"}, "shortest_distances_of_other_pairs_Å": {"Li–Li": 2.78}, "lowest_mixture_of_other_formulas": [{"formula": "LiHf3N4", "space_group": "I4/mmm", "share_of_atoms": 0.8, "formation_energy_eV_per_atom": -1.813, "structure_is_from": "Alexandria"}, {"formula": "Li2HfN2", "space_group": "P-3m1", "share_of_atoms": 0.167, "formation_energy_eV_per_atom": -1.357, "structure_is_from": "the Materials Project"}, {"formula": "N2", "space_group": "Pa-3", "share_of_atoms": 0.033, "formation_energy_eV_per_atom": -0.016, "structure_is_from": "the Materials Project"}], "energy_above_that_mixture_meV_per_atom": 13}, "structure": {"cell": {"a": 11.266, "b": 6.591, "c": 4.344}, "sites": [["Li", "4c", 0, 0.1316, 0.25], ["Hf", "8g", 0.1595, 0.6762, 0.25], ["N", "4c", 0, 0.8105, 0.25], ["N", "8g", 0.1831, 0.3524, 0.25]], "relaxed_in": "r²SCAN", "before_relaxation": {"source": "a calculated one from the Materials Project", "space_group": "Cmcm", "cell": {"a": 11.252, "b": 6.576, "c": 4.331}, "sites": [["Li", "4c", 0, 0.1309, 0.25], ["Hf", "8g", 0.1595, 0.6761, 0.25], ["N", "4c", 0, 0.8102, 0.25], ["N", "8g", 0.1832, 0.3525, 0.25]]}}, "notes_on_the_results": {"notes": ["Through its 5 N, Li shares edges with 2 Li and 4 Hf, and corners with 2 Li (Li–N–Li 160°) and 6 Hf. Through its 5 N, Hf shares edges with 2 Li and 4 Hf, and corners with 3 Li and 5 Hf (Hf–N–Hf 128 to 163°).", "The crystal lies 116 meV per atom above another structure of this formula, one built by analogy with a form of LiPu₂N₃, in space group Immm. That structure has a formation energy of −1.780 eV per atom and 11.3 Å³ per atom, and is listed with 6 atoms in its primitive cell. On its own mesh of k-points, that structure's gap is 1.0 eV in r²SCAN.", "No moments survive from a start with parallel spins.", "The band gap is direct, at Γ.", "At its size, the gap in r²SCAN is typically 20 to 40% too narrow, by our tests, and can be under half the real one."]}, "run_times": {"relaxation_and_ground_state": ["r²SCAN single point, 4 runs (12 atoms): from 6 s (80 k-points) to 30 s (384 k-points) on 4 vCPUs, summing to 64 s.", "r²SCAN relaxation (12 atoms, 120 k-points, 6 steps): 17 s on 4 vCPUs (Intel Xeon 6975P-C).", "r²SCAN single point with band energies (12 atoms, 175 k-points, bands at 142 k-points): 21 s on 4 vCPUs (Intel Xeon 6975P-C).", "r²SCAN single point with band energies (12 atoms, 175 k-points, bands at 4 k-points): 4 s on 16 vCPUs (AMD EPYC).", "r²SCAN+SOC single point with band energies (12 atoms, 80 k-points, bands at 8 k-points): 17 s on 4 vCPUs (AMD EPYC).", "Together these used 9.0 vCPU-minutes."]}}